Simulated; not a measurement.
{"step": "OH* → H* + O*", "face": "W(110)", "about": "Part of a network of reactions for the thermal atomic layer deposition of W on itself. The slab was cut from the crystal at rev-vdW-DF2's lattice (a = 3.172 Å), and is 6.7 Å thick, with its lowest 50% of atoms held. In rev-vdW-DF2's tests of this slab with Cl, CO and an adatom, a finer k-mesh than the energies' moved an energy of adsorption by up to 0.04 eV (2.1%), a wider cell (where the site was the same) by 0.010 eV (0.5%), and more held layers by 0.02 eV (0.8%), where the percentages are of those energies' mean size.", "method": "Plane-wave PAW DFT in our DFT code. rev-vdW-DF2 made the structures and vibrations, from starts that learned potentials proposed, and r²SCAN+rVV10, optB88-vdW and RPBE are single points on those structures. optB88-vdW is close kin to rev-vdW-DF2, so their agreement shows little, and RPBE has no dispersion, so it binds large fragments too weakly. A star marks what is adsorbed. Each fragment is alone in its cell on a clean face, where a film that grows is crowded and rough. Energies are electronic, with no zero-point energy unless they say so. The slab is W64, with its lowest 32 atoms held, in a cell of 1.14 nm² by 22.5 Å, with a dipole correction. Its k-mesh is 3×3 for structures and 3×3 for energies, which are extrapolated from a Gaussian smearing of 0.2 eV. Each energy had a search for lower electronic states. rev-vdW-DF2's also tested for a magnet, and the other methods have spin only where it found one. Wavenumbers are with the slab held still, so by the reduced mass the stretch of a bond to one of its atoms is too low, by up to about half where that atom is much the lighter. Reactants and products are each at their lowest found, and apart, from runs that aren't among those timed here. Atoms count as bonded within 1.22 times the sum of their covalent radii plus 0.1 Å, and hollows of different stacking aren't told apart.", "search": "The learned potential PET-MAD began 18 scans and 40 guesses with the bonds half made, and refined the lowest, which it also tried at 24 other places. Another learned potential climbed from 32 copies of the lowest tops. DFT tried 1 of the lowest paths, and a lower one may exist. Moves between sites and conformers are taken to be faster than the step. One calculator jumped between all these structures, which is the likely cause of any warning on its trajectory's energy.", "known_errors": ["Against 15 barriers of small molecules on Ru, Rh, Ir and NiAl, derived from measurements (three are those of functionals that match molecular beams, one of them RPBE), the mean absolute error was 0.41 eV (46% of the mean size) in rev-vdW-DF2, 0.50 (55%) in r²SCAN+rVV10, 0.35 (39%) in optB88-vdW and 0.16 (18%) in RPBE. On average rev-vdW-DF2 put the 7 from the gas 0.56 eV (77%) too low, the 5 splittings on the surface 0.29 eV (31%) too low and the 3 recombinations 0.28 eV (22%) too high. In rev-vdW-DF2, 29 differences between them of over 0.2 eV (0.87 on average) were 58% off, and 86% had the right sign. So rev-vdW-DF2 missed our pass mark (0.2 eV and 25%, with differences under 50% off and 85% right in sign). RPBE met it. Trends between faces are barely tested. No measured case had a halogen, a precursor or a large ligand, or was on Mo or a silicide.", "A random 162 steps were searched again on PET-MAD alone, about three times as hard and from another seed. In rev-vdW-DF2 its top was over 0.1 eV lower (about 14% of a typical barrier) in 24, and that much higher in 11. Only 10 of the lower ones were converged saddles that lead to the products, and those were at most 0.5 eV lower.", "As a test of the program alone, VASP made r²SCAN+rVV10 single points on the same structures for 1099 steps of smaller fragments without spin. Its barriers differed from our DFT code's by a mean 0.004 eV (0.6% of their mean size), and by at most 0.03."], "outcome": "The top is a saddle that was converged on DFT's forces, with a negative curvature along its mode. DFT relaxations from its two sides gave the structures before and after it. Those could stop at 0.05 eV/Å, so either may be a shelf and no true minimum.", "top_above_the_reactants_eV": {"rev-vdW-DF2": 0.54, "r²SCAN+rVV10": 0.55, "optB88-vdW": 0.59, "RPBE": 0.49, "range": "0.10 eV, 18% of their mean size (0.05 eV without RPBE)"}, "reaction_energy_eV": {"rev-vdW-DF2": -1.28, "r²SCAN+rVV10": -1.41, "optB88-vdW": -1.27, "RPBE": -1.29, "range": "0.14 eV, 11% of their mean size (0.14 eV without RPBE)", "signs": "agree"}, "rates": {"about": "By transition-state theory, at kT/h over the highest in free energy of the top and the two sides, with no tunnelling, diffusion or count of equivalent paths. Where two fragments meet, a constant is per site, and is to be multiplied by both coverages. The adsorbate's atoms vibrate harmonically on a rigid slab, with imaginary modes and those under 50 cm⁻¹ raised to that, which understates the entropy of what is loosely bound.", "°C": [200, 300, 400], "forward": {"rev-vdW-DF2_zero_point_change_to_the_top_eV": -0.17, "rev-vdW-DF2_prefactor_over_the_top_at_300_°C_per_s": "1.1e+13", "log10_rate_constant_per_s": {"rev-vdW-DF2": [9.1, 9.8, 10.4], "r²SCAN+rVV10": [8.9, 9.7, 10.2], "optB88-vdW": [8.6, 9.4, 10.0], "RPBE": [9.6, 10.2, 10.7], "range": [1.0, 0.8, 0.7], "range_without_RPBE": [0.5, 0.4, 0.4]}}, "backward": {"rev-vdW-DF2_zero_point_change_to_the_top_eV": -0.06, "rev-vdW-DF2_prefactor_over_the_top_at_300_°C_per_s": "2.1e+13", "log10_rate_constant_per_s": {"rev-vdW-DF2": [-5.5, -2.1, 0.2], "r²SCAN+rVV10": [-6.9, -3.3, -0.8], "optB88-vdW": [-5.8, -2.4, 0.0], "RPBE": [-5.1, -1.8, 0.5], "range": [1.8, 1.5, 1.3], "range_without_RPBE": [1.4, 1.2, 1.0]}}}, "in_rev-vdW-DF2": {"apart": {"OH*": "O to 3 W", "H*": "H to 3 W", "O*": "O to 3 W"}, "along_the_path": {"before": {"eV_against_the_top_on_the_structures_mesh": -0.45, "parting_O1–H2_Å": 0.98, "bonded": "O to 2 W"}, "top": {"eV_against_the_top_on_the_structures_mesh": 0.0, "parting_O1–H2_Å": 1.16, "bonded": "O to 3 W; H to 1 W"}, "after": {"eV_against_the_top_on_the_structures_mesh": -1.77, "parting_O1–H2_Å": 2.81, "bonded": "O to 3 W; H to 3 W"}}, "at_the_top": {"bonds_to_the_slab_Å": {"O1–W(s)": [2.06, 2.21, 2.42], "H2–W(s)": [2.09]}, "own_bonds_Å": {"O1–H2": 1.16}, "bader_charge_e": -0.86, "bader_charges_e": {"O1": -1.1, "H2": 0.24}, "work_function_eV": {"clean": 5.02, "with_it": 5.05}, "d_band_centre_of_the_bonded_atoms_when_clean_eV": 0.0, "largest_move_of_a_slab_atom_Å": 0.06, "wavenumbers_cm-1": "1047i 160 276 477 693 1290", "structure_Å": "O1 0.00 0.00 1.45; H2 -1.07 0.44 1.41; W(s) -1.69 -0.98 0.02; W(s) 1.13 -0.98 0.03; W(s) 0.20 1.68 0.03"}}, "run_times": ["a search for a fragment's poses with the learned potential PET-MAD (66 atoms): 52 s on 16 vCPUs (AMD EPYC).", "a search for a step's saddles with the learned potential PET-MAD (66 atoms): 388 s on 16 vCPUs (AMD EPYC).", "rev-vdW-DF2 search for a saddle and its ends in our DFT code, with the learned potential PET-MAD choosing the steps (66 atoms): 981 s on 16 vCPUs (Intel Xeon).", "rev-vdW-DF2 relaxation of a slab in our DFT code (64 atoms): 78 s on 16 vCPUs (Intel Xeon).", "rev-vdW-DF2 single point on a slab in our DFT code, with a search for lower electronic states, 3 runs (64 to 66 atoms): 35 to 337 s each on 16 vCPUs (AMD EPYC).", "r²SCAN+rVV10 single point on a slab in our DFT code, with a search for lower electronic states, 2 runs (64 to 66 atoms): 196 to 363 s each on 16 vCPUs (Intel Xeon).", "optB88-vdW single point on a slab in our DFT code, with a search for lower electronic states, 2 runs (64 to 66 atoms): 38 to 75 s each on 16 vCPUs (AMD EPYC).", "RPBE single point on a slab in our DFT code, with a search for lower electronic states, 2 runs (64 to 66 atoms): 36 to 47 s each on 16 vCPUs (AMD EPYC).", "searches for saddles and their ends with a learned potential, and not DFT (66 atoms): 19 s on one shared H100.", "rev-vdW-DF2 force constants of an adsorbate by finite differences in our DFT code (66 atoms): 282 s on 16 vCPUs (AMD EPYC)."]}